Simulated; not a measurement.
{"formula": "Y0.733Ca0.267Ge", "space_group": "Cmcm", "property": "random alloy", "of": {"alloy": "Y1-xCaxGe", "x": 0.267}, "method": {"name": "r²SCAN on a special quasirandom cell of 60 atoms, at 0 K and without the entropy of mixing", "program": "The DFT code, and icet 4.0 for the arrangement", "known_error": "We have no test on such alloys, and in our tests on eight alloys of two metals, the mixing energy missed the measured or fitted one by 17 meV per atom on average, and by 48 in Cu–Au."}, "notes": ["Neither end member was found to have moments, and the cell was calculated without spin.", "The formation energy is relative to hcp Y (ferromagnetic in r²SCAN, unlike the real metal; the moments lower it by about 40 meV per atom), fcc Ca and diamond Ge.", "Our list of phases has no other structure of this formula, so none was compared."], "values": {"mixing_energy_meV_per_atom": 21.9, "interaction_parameter_eV_per_shared_site": 0.224, "formation_energy_eV_per_atom": -0.897, "density_g_per_cm3": 5.34, "volume_Å3_per_atom": 23.11, "volume_above_vegards_law_percent": -0.5}, "structure": {"cell": {"a": 4.357, "b": 10.75, "c": 3.947}, "sites": [[{"Y": 0.733, "Ca": 0.267}, "4c", 0, 0.1383, 0.25], ["Ge", "4c", 0, 0.4175, 0.25]], "relaxed_in": "r²SCAN", "starting_structure": "one between the relaxed YGe and CaGe, both begun in the structure of YGe, which is a calculated one from the Materials Project"}, "ground_state": {"method": "r²SCAN", "program": "dft", "energy_above_hull_meV_per_atom": 22}, "notes_on_the_results": {"notes": ["The mixing energy takes the end members on the cell's own k-points, and would be 22.2 meV per atom with them on their usual meshes. In our tests on small cells of metals, the k-points left errors of up to 4 meV per atom in the mixing energy.", "The structure is the supercell's average, in YGe's symmetry, and the atoms lie up to 0.10 Å from its sites. A learned potential took the relaxation's first steps, and DFT finished it."]}, "run_times": {"this_property": ["r²SCAN single point, 14 runs: from 5 s (4 atoms, 120 k-points, spin-polarised) to 14 s (4 atoms, 420 k-points, spin-polarised, light settings) on 4 vCPUs (AMD EPYC), summing to 2.0 min.", "r²SCAN single point, 5 runs: from 5 s (8 atoms, 256 k-points, spin-polarised, light settings) to 4.8 min (60 atoms, 80 k-points) on 16 vCPUs (AMD EPYC), summing to 5.5 min.", "r²SCAN relaxation, 4 runs (4 atoms): from 5 s (160 k-points, 2 steps) to 12 s (420 k-points, 5 steps) on 4 vCPUs (AMD EPYC), summing to 36 s.", "r²SCAN relaxation, 3 runs: from 13 s (4 atoms, 2,304 k-points, 5 steps) to 3.1 min (60 atoms, 36 k-points, 5 steps) on 16 vCPUs, summing to 3.6 min.", "r²SCAN single point with band energies, 2 runs (4 atoms): 10 s (480 k-points, bands at 401 k-points) and 17 s (448 k-points, bands at 347 k-points) on 4 vCPUs (AMD EPYC).", "The learned potential PET-MAD, first guess at the structure, which DFT may not use (4 atoms): 10 s on 4 vCPUs (Intel Xeon).", "The learned potential PET-MAD, relaxations of the shaken end members, with the choice of their supercell (60 atoms): 32 s on 4 vCPUs (AMD EPYC).", "icet and the learned potential PET-MAD, search for a special quasirandom structure, and its relaxation to start DFT from (60 atoms): 35 s on 4 vCPUs (AMD EPYC).", "Together these used 2.7 vCPU-hours.", "Its runs, timed or not, include those on its pure end members."]}}